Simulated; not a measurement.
{"formula": "C2H2AgClN2S2", "space_group": "P2_12_12_1", "property": "surface energy and band edges", "of": {"face": "(0 1 0)", "termination": "H, with S at 0.80 Å, N at 1.02 Å and C at 1.59 Å beneath it as cut"}, "method": {"name": "r²SCAN+rVV10 on a slab, with HSE06 for the band edges that are marked so", "program": "dft", "known_error": "In our tests on ten faces, ionisation energies were on average 0.4 eV off in HSE06 and 0.8 in r²SCAN, and up to 1.1 and 1.7 too low (MgO), and seven faces' affinities 0.3 and 0.4 eV off on average, and up to 0.9 and 1.2; the surface energy is untested."}, "notes": ["The band edges are the crystal's own, and leave out the face's states in the gap.", "Layers, chains or molecules can stay where the learned potential left them, with forces under the limit, so the outer atoms' moves are unsure.", "The cut isn't flat, but goes round some atoms.", "The cut breaks 2.8 Ag–S (2.51 Å) bonds per nm², besides 2.8 H–Cl (2.19 Å) contacts, for the two new faces together.", "The slab is bare and stoichiometric. A learned potential (PET-OMat) chose its cut and starting positions, from which r²SCAN+rVV10 relaxed it, with its middle held. A reconstruction may have been missed.", "The remaining notes are on the crystal's structure and ground state.", "r²SCAN+rVV10 puts Cu's and Ag's filled d levels too high, so such a compound's gap is typically 0.6 to 1.1 eV too narrow, and can close."], "structure": {"cell": {"a": 3.854, "b": 8.415, "c": 18.493}, "sites": [["Ag", "4a", 0.035, 0.0306, 0.1881], ["C", "4a", 0.0315, 0.0264, 0.9415], ["C", "4a", 0.2266, 0.3537, 0.6482], ["N", "4a", 0.0465, 0.8799, 0.962], ["N", "4a", 0.099, 0.2855, 0.5887], ["H", "4a", 0.1313, 0.1227, 0.974], ["H", "4a", 0.0963, 0.1645, 0.58], ["S", "4a", 0.0775, 0.74, 0.2181], ["S", "4a", 0.1583, 0.5565, 0.6422], ["Cl", "4a", 0.0245, 0.4129, 0.9048]], "relaxed_in": "r²SCAN+rVV10", "starting_structure": "a measured one from the Crystallography Open Database", "slab": {"atoms": 120, "thickness_A": 25.2, "surface_cell": {"a": 3.85, "b": 18.49, "gamma": 90.0}}}, "values": {"surface_energy_J_per_m2": 0.33, "ionisation_energy_eV": 5.61, "electron_affinity_eV": 2.97, "ionisation_energy_hse06_eV": 6.14, "electron_affinity_hse06_eV": 2.63, "gap_at_face_eV": 2.12, "filled_surface_states_above_valence_top_eV": 0.31, "empty_surface_states_below_conduction_bottom_eV": 0.21, "tensile_surface_stress_averaged_over_directions_N_per_m": -0.2, "outer_atoms_move_out_from_slab_middle_A": {"H": 0.12}}, "ground_state": {"method": "r²SCAN+rVV10", "program": "dft", "energy_above_hull_meV_per_atom": 237, "magnetic_order": "none"}, "notes_on_the_results": {"notes": ["Another cut of this face gives 0.3 J/m²."]}, "run_times": {"this_property": ["The learned potential PET-OMat, first guess at the structure, which DFT may not use (40 atoms): 13 s on 4 vCPUs (Intel Xeon).", "The learned potential PET-OMat, screening and relaxations of candidate slabs, 4 runs: from 2.9 min (at most 128 atoms, 1 face) to 18 min (at most 128 atoms, 10 faces) on 16 vCPUs (AMD EPYC), summing to 41 min.", "r²SCAN+rVV10 relaxation in a fixed cell, 10 runs (cell with vacuum): from 37 s (40 atoms, 10 k-points, 9 steps) to 2.5 min (80 atoms, 5 k-points, 9 steps) on 16 vCPUs (Intel Xeon), summing to 15 min.", "r²SCAN+rVV10 single point, 17 runs: from 13 s (40 atoms, 8 k-points, cell with vacuum) to 1.8 min (120 atoms, 12 k-points, cell with vacuum) on 16 vCPUs (Intel Xeon), summing to 12 min.", "r²SCAN+rVV10 single point with band energies, 6 runs: from 12 s (40 atoms, 18 k-points, bands at 1 k-point) to 3.5 min (120 atoms, 12 k-points, bands at 15 k-points, cell with vacuum) on 16 vCPUs (Intel Xeon), summing to 12 min.", "HSE06 single point with band energies (40 atoms, 24 k-points, bands at 2 k-points): 49 s on 32 vCPUs (AMD EPYC).", "HSE06 single point, 4 runs (cell with vacuum): from 76 s (40 atoms, 8 k-points) to 3.5 min (80 atoms, 4 k-points) on 16 vCPUs (Intel Xeon), summing to 9.8 min.", "Together these used 24 vCPU-hours.", "These runs were for 6 cuts of its faces together."]}}